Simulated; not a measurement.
{"formula": "FePS", "space_group": "Pmn2_1", "property": "band gap", "method": {"name": "HSE06, without phonons or spin–orbit coupling", "program": "dft", "known_error": "In our tests HSE06 left no gap in two magnets that are measured to have one of about 1 eV or more."}, "notes": ["The calculation keeps the crystal's symmetry, so it could miss a gap that needs orbitals or charges to order, or atoms to pair.", "The remaining notes are on the crystal's structure and ground state.", "r²SCAN can give a metal moments that are too large, or that the real one lacks, and can choose the wrong order."], "structure": {"cell": {"a": 3.141, "b": 4.658, "c": 5.519}, "sites": [["Fe", "2a", 0, 0.2488, 0], ["P", "2a", 0, 0.4357, 0.3701], ["S", "2a", 0, 0.0713, 0.6217]], "relaxed_in": "r²SCAN", "starting_structure": "a calculated one from the Open Quantum Materials Database"}, "values": {"band_gap_eV": 0.0}, "measured": ["Measured on FePS (arsenopyrite type, P21/c): band gap 0.25 eV (ceramic, thermal gap, from resistivity above 500 K, resistivity vs temperature).", "Measured on FePS (arsenopyrite type, P21/c): band gap 0.25 eV (ceramic, thermal gap, from data above 500 K, resistivity versus temperature)."], "ground_state": {"method": "r²SCAN", "program": "dft", "energy_above_hull_meV_per_atom": 28, "band_gap_eV": 0.0, "magnetic_order": "antiferromagnetic"}, "notes_on_the_results": {"notes": ["The valence and conduction bands overlap, by at least 0.28 eV.", "The remaining notes are on the crystal's structure and ground state.", "The crystal lies 28 meV per atom above another structure of this formula, one from our own calculations in space group P2_1/c."]}, "run_times": {"this_property": ["HSE06 single point with band energies, 2 runs (6 atoms, 250 k-points, spin-polarised): 36 s (bands at 8 k-points) and 54 s (bands at 9 k-points) on 16 vCPUs (AMD EPYC).", "PBEsol+U single point, 6 runs (6 atoms, 32 k-points, spin-polarised): 6 to 9 s each on 4 vCPUs (AMD EPYC), summing to 49 s.", "PBEsol+U search for the lowest filling of the orbitals (6 atoms, 32 k-points, spin-polarised, light settings): 29 s on 4 vCPUs (AMD EPYC).", "Together these used 29 vCPU-minutes."]}}